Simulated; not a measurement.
{"property": "binding energies and charge levels of a defect pair", "host": "4H-SiC", "formula": "SiC", "space_group": "P6_3mc", "defect": "N on a site of C next to an interstitial N", "symbol": "N_C–N_i", "method": "The defects' values and the gaps are calculated by DFT, and not measured. The main ones are the hybrid HSE06's, with r²SCAN's beside them where those were obtained. The program is the DFT code, a plane-wave PAW code, at 420 eV, with one mean-value k-point in each supercell. In every functional the cell is held at r²SCAN's lattice, and the host's sites and the distances between them are r²SCAN's. At each charge r²SCAN relaxed many starts in the small cell (sites, bonds made or broken, spins and random moves), and the best of those in the main cell. HSE06 then relaxed the best few at the charges that might be stable, with further starts where a carrier might settle on one atom. In the main cell the lowest states' energies add r²SCAN's change from that k-point to a 2×2×2 mesh. Charged cells have Kumagai and Oba's correction (Phys. Rev. B 89, 195205), by our own code, with the static permittivity. Band edges are the perfect crystal's in the same functional, a hybrid's from a coarse mesh plus r²SCAN's change to a fine one, and they aren't shifted to the measured gap. As a check of the size, r²SCAN's lowest structures were relaxed again in the large cell. There is no spin–orbit coupling, dispersion term or vibrational energy. Each run's spin is collinear and fixed. Open shells with no net spin were tried only on dangling bonds in a covalent crystal, or where some moments had turned over by themselves. Holes on separate anions were mostly tried only with parallel spins, so their net spin is undecided.", "known_error": "Against 60 measured levels of pairs, most of them in Si and none a deep one in an oxide, this method's HSE06 missed by 0.09 eV on average and by at most 0.42, so close levels or spins may be in the wrong order, and 14 of the 60 came out metastable or at or beyond a band's edge. Against 18 measured binding energies HSE06 missed by 0.21 eV on average and by at most 0.74, nearly always binding too strongly. Other functionals' values weren't checked against measurements. Levels in wide-gap oxides and nitrides are probably less sure, since they move with the share of exact exchange. The large cell moved about 95% of r²SCAN's levels and bindings by 0.09 eV or less, though it tends to move a layered host's further. Searching 61 defects again, with three times the random moves, found a lower state in HSE06 for 5 of them, by 0.2 to 0.5 eV, and at 7 of 183 stable charges.", "definitions": "The two parts are nearest neighbours of their kinds of site, and an interstitial lies beside its partner or on an atom beside it. A binding energy is the separate parts' energy less the pair's, so it's positive where they attract. At a fixed charge the parts share it in the cheapest way that their counted states allow, which may leave a hole (h⁺) or an electron (e⁻) to the crystal. At a given Fermi level each has its own stable charge, and electrons come and go at that level. A neutral defect is the lowest of its neutral state and its charged ones with their carriers given to the crystal, at the band's edge or self-trapped. Each charge has the lowest sites, shape and spin that were found for it, so a level may join states on unlike sites. Levels are thermodynamic. Stable charges, structures and unlabelled values are HSE06's. A level at or just beyond an edge is of a localised state, and may lie inside the real gap, above all where HSE06's is too narrow. Another functional's values are for the same charges, from its own valence band, and may lie outside its own gap. They're left out where no such state was obtained in it, or its lowest isn't counted. A state isn't counted if a carrier has over 30% of its weight spread on the far half of the atoms, so shallow, hydrogen-like levels are missing, and such a donor or acceptor shows as charged across the gap. Nor is one in which the host breaks down at an extreme charge, by joining its anions with more holes than the parts bring or by further atoms leaving their sites, though most that have a milder charge's shape do count, as do most pairs with v_O at +2. Such states weren't searched in full. A state's energy is its cell's less the perfect cell's, with its electrons exchanged at the valence band's top and no reservoir for its atoms. Its nearest atoms are in Å from its middle. An atom's moment is the spin in its share of the cell, which can be a neighbour's dangling bond's. A small v is a vacancy.", "notes_with_values_in_HSE06_unless_they_name_another_method": ["Some of these results are doubtful; see the notes after them."], "band_gap_eV": {"HSE06": 3.14, "r2SCAN": 2.6}, "binding_energies": {"at_fixed_charge": [{"reaction": "N_C(+1) + N_i(+1) → N_C–N_i(+2)", "binding_eV": {"HSE06": -0.27, "r2SCAN": -0.26, "r2SCAN_in_the_large_cell": -0.25}}, {"reaction": "N_C(+1) + N_i(0) → N_C–N_i(+1)", "binding_eV": {"HSE06": 0.24, "r2SCAN": 0.24, "r2SCAN_in_the_large_cell": 0.24}}, {"reaction": "N_C(+1) + N_i(-1) → N_C–N_i(0)", "binding_eV": {"HSE06": 1.54, "r2SCAN": 1.51, "r2SCAN_in_the_large_cell": 1.46}}], "by_fermi_level_in_HSE06": [{"fermi_level": "the valence band's top", "reaction": "N_C(+1) + N_i(+2) + e⁻ → N_C–N_i(+2)", "binding_eV": {"HSE06": -0.39}}, {"fermi_level": "mid-gap", "reaction": "N_C(+1) + N_i(0) + e⁻ → N_C–N_i(0)", "binding_eV": {"HSE06": 1.06}}, {"fermi_level": "the conduction band's bottom", "reaction": "N_C(+1) + N_i(-1) → N_C–N_i(0)", "binding_eV": {"HSE06": 1.54}}], "between_neutral_defects_in_HSE06": {"binding_eV": {"HSE06": 2.63}, "with_their_carriers_in_the_crystal": ["N_C(+1)"]}}, "stable_charges_in_HSE06": [2, 1, 0], "charge_transition_levels": [{"transition": "(+2/+1)", "above_valence_band_eV": {"HSE06": 0.45, "r2SCAN": 0.07, "r2SCAN_in_the_large_cell": 0.06}, "below_conduction_band_in_HSE06_eV": 2.69}, {"transition": "(+1/0)", "above_valence_band_eV": {"HSE06": 0.75, "r2SCAN": 0.45, "r2SCAN_in_the_large_cell": 0.46}, "below_conduction_band_in_HSE06_eV": 2.39}], "parts_alone": {"N_C": {"stable_charges_in_HSE06": [1], "charge_transition_levels": []}, "N_i": {"stable_charges_in_HSE06": [2, 1, 0, -1], "charge_transition_levels": [{"transition": "(+2/+1)", "above_valence_band_eV": {"HSE06": 0.12, "r2SCAN": -0.16, "r2SCAN_in_the_large_cell": -0.16}, "below_conduction_band_in_HSE06_eV": 3.02}, {"transition": "(+1/0)", "above_valence_band_eV": {"HSE06": 0.96, "r2SCAN": 0.57, "r2SCAN_in_the_large_cell": 0.55}, "below_conduction_band_in_HSE06_eV": 2.18}, {"transition": "(0/-1)", "above_valence_band_eV": {"HSE06": 2.05, "r2SCAN": 1.71, "r2SCAN_in_the_large_cell": 1.68}, "below_conduction_band_in_HSE06_eV": 1.09}]}}, "states": [{"method": "HSE06, with r²SCAN's change to the finer mesh in its energy", "charge": 4, "stable_for_fermi_levels_eV": null, "net_spin_μB": 0, "structure": "One N lies 0.60 Å from a 4-fold site of C, with 1 C at 1.21 Å and 2 Si at 1.87 to 1.95 Å. One N lies on a 4-fold site of C, with 4 Si at 1.81 to 1.94 Å. Those two atoms are 2.71 Å apart. Of the host's other atoms, these have drawn apart: Si–C from 1.89 to 2.61 Å and Si–C from 1.89 to 2.62 Å.", "energy_eV": {"HSE06": -514.512}, "of_which_Kumagai_Oba_correction_eV": 2.749}, {"method": "HSE06, with r²SCAN's change to the finer mesh in its energy", "charge": 3, "stable_for_fermi_levels_eV": null, "net_spin_μB": 1, "structure": "One N lies 0.68 Å from a 4-fold site of C, with 1 C at 1.26 Å and 2 Si at 1.78 to 1.91 Å. One N lies on a 4-fold site of C, with 4 Si at 1.81 to 1.93 Å. Those two atoms are 2.56 Å apart. Of the host's other atoms, these have drawn apart: Si–C from 1.89 to 2.61 Å and C–Si from 1.88 to 2.53 Å. Its largest moments, in μB, are 0.43 on N and 0.17 on C.", "energy_eV": {"HSE06": -515.615}, "of_which_Kumagai_Oba_correction_eV": 1.629}, {"method": "HSE06, with r²SCAN's change to the finer mesh in its energy", "charge": 2, "stable_for_fermi_levels_eV": [0.0, 0.45], "net_spin_μB": 0, "structure": "One N lies on a 4-fold site of C, with 4 Si at 1.82 to 1.93 Å. One N lies 0.74 Å from a 4-fold site of C, with 1 C at 1.32 Å and 2 Si at 1.70 to 1.80 Å. Those two atoms are 2.52 Å apart. Of the host's other atoms, these have drawn apart: Si–C from 1.89 to 2.55 Å and C–Si from 1.88 to 2.48 Å.", "energy_eV": {"HSE06": -515.96}, "of_which_Kumagai_Oba_correction_eV": 0.768, "nearest_atoms": ["N 0.00 0.66 -1.08", "N 0.00 -0.66 1.08", "C 0.00 -1.67 1.92", "Si -0.01 -1.10 -0.57", "Si 0.00 0.80 2.14", "Si 0.00 0.61 -2.95", "Si -1.57 1.50 -0.35", "Si 1.57 1.50 -0.35"], "next_state_found": {"method": "HSE06, with r²SCAN's change to the finer mesh in its energy", "higher_by_eV": {"HSE06": 0.09}, "net_spin_μB": 0, "structure": "One N lies 0.75 Å from a 4-fold site of C, with 1 C at 1.33 Å and 2 Si at 1.73 to 1.79 Å. One N lies on a 4-fold site of C, with 4 Si at 1.84 to 1.94 Å. Those two atoms are 2.61 Å apart. Of the host's other atoms, these have drawn apart: Si–C from 1.89 to 2.51 Å and Si–C from 1.89 to 2.53 Å."}}, {"method": "HSE06, with r²SCAN's change to the finer mesh in its energy", "charge": 1, "stable_for_fermi_levels_eV": [0.45, 0.75], "net_spin_μB": 1, "structure": "One N lies on a 4-fold site of C, with 4 Si at 1.84 to 1.92 Å. One N lies 0.82 Å from a 4-fold site of C, with 1 C at 1.38 Å and 2 Si at 1.67 to 1.72 Å. Those two atoms are 2.48 Å apart. Of the host's other atoms, these have drawn apart: C–Si from 1.88 to 2.50 Å. Its largest moments, in μB, are 0.65 on C.", "energy_eV": {"HSE06": -515.505}, "of_which_Kumagai_Oba_correction_eV": 0.224, "nearest_atoms": ["N 0.00 0.62 -1.08", "N 0.00 -0.62 1.08", "C 0.00 -1.75 1.86", "Si 0.00 -1.15 -0.51", "Si 0.00 0.73 2.14", "Si 0.00 0.56 -2.92", "Si -1.56 1.45 -0.33", "Si 1.56 1.45 -0.33"], "next_state_found": {"method": "HSE06, with r²SCAN's change to the finer mesh in its energy", "higher_by_eV": {"HSE06": 0.04}, "net_spin_μB": 1, "structure": "One N lies 0.78 Å from a 4-fold site of C, with 1 C at 1.38 Å and 2 Si at 1.69 to 1.70 Å. One N lies on a 4-fold site of C, with 4 Si at 1.84 to 1.93 Å. Those two atoms are 2.64 Å apart. Of the host's other atoms, these have drawn apart: Si–C from 1.89 to 2.48 Å and C–Si from 1.88 to 2.51 Å. Its largest moments, in μB, are 0.66 on C."}}, {"method": "HSE06, with r²SCAN's change to the finer mesh in its energy", "charge": 0, "stable_for_fermi_levels_eV": [0.75, 3.14], "net_spin_μB": 0, "structure": "One N lies 0.68 Å from a 4-fold site of C, with 1 N at 1.39 Å and 2 Si at 1.71 Å. One N lies 0.72 Å from a 4-fold site of C, with 1 N at 1.39 Å and 2 Si at 1.69 to 1.71 Å. Those two atoms are 1.39 Å apart.", "energy_eV": {"HSE06": -514.756}, "of_which_Kumagai_Oba_correction_eV": 0, "nearest_atoms": ["N 0.00 -0.60 0.35", "N 0.00 0.60 -0.35", "Si 0.00 0.15 -1.98", "Si 0.01 2.00 0.63", "Si 1.59 -1.04 0.79", "Si -1.60 -1.05 0.79", "C 0.00 1.91 -2.56"], "next_state_found": {"method": "HSE06, with r²SCAN's change to the finer mesh in its energy", "higher_by_eV": {"HSE06": 0.28}, "net_spin_μB": 0, "structure": "One N lies between the sites, with 1 C at 1.43 Å and 2 Si at 1.62 to 1.86 Å. One N lies 0.37 Å from a 4-fold site of C, with 4 Si at 1.78 to 2.05 Å and 1 N at 2.27 Å. Those two atoms are 2.27 Å apart. Of the host's other atoms, these have drawn apart: Si–C from 1.89 to 2.70 Å."}}, {"method": "HSE06, with r²SCAN's change to the finer mesh in its energy", "charge": -1, "stable_for_fermi_levels_eV": null, "net_spin_μB": 1, "structure": "One N lies between the sites, with 1 C at 1.43 Å and 2 Si at 1.65 to 1.85 Å. One N lies 0.36 Å from a 4-fold site of C, with 4 Si at 1.77 to 1.97 Å and 1 N at 2.25 Å. Those two atoms are 2.25 Å apart. Of the host's other atoms, these have drawn apart: Si–C from 1.89 to 2.74 Å. Its largest moments, in μB, are 0.21 on Si.", "energy_eV": {"HSE06": -511.036}, "of_which_Kumagai_Oba_correction_eV": 0.099}, {"method": "HSE06, with r²SCAN's change to the finer mesh in its energy", "charge": -2, "stable_for_fermi_levels_eV": null, "net_spin_μB": 0, "structure": "One N lies 0.53 Å from a 4-fold site of C, with 3 Si at 1.71 to 1.88 Å. One N lies between the sites, with 4 Si at 1.68 to 1.87 Å. Those two atoms are 2.36 Å apart.", "energy_eV": {"HSE06": -507.801}, "of_which_Kumagai_Oba_correction_eV": 0.527}], "search": {"charges_tried": [-2, -1, 0, 1, 2, 3, 4], "r2SCAN_relaxations_in_the_small_cell": 453, "r2SCAN_relaxations_in_the_main_cell": 54, "HSE06_relaxations": 28}, "host_crystal": {"lattice": "relaxed in r²SCAN", "primitive_cell_Å": ["3.0775 0.0000 0.0000", "-1.5388 2.6652 0.0000", "0.0000 0.0000 10.0765"], "atoms_Å": ["Si 0.0000 0.0000 10.0762", "Si 0.0000 0.0000 5.0380", "Si 0.0000 1.7768 2.5194", "Si 1.5388 0.8884 7.5577", "C 0.0000 0.0000 1.8885", "C 0.0000 0.0000 6.9268", "C 0.0000 1.7768 4.4143", "C 1.5388 0.8884 9.4526"], "static_permittivity_in_r2SCAN_xx_yy_zz": [9.7, 9.7, 10.4], "supercells": {"small": {"atoms": 96, "nearest_image_Å": 10.7}, "main": {"atoms": 160, "nearest_image_Å": 12.3, "matrix": [[0, 4, 0], [2, -1, -1], [-5, -2, 0]], "k_point": [0.188, 0.145, 0.25]}, "large": {"atoms": 320, "nearest_image_Å": 15.9}}}, "notes_on_the_results": {"notes_with_values_in_HSE06_unless_they_name_another_method": ["In r²SCAN, at some Fermi levels, the atoms of N_i are lower as another defect of charge +3, which isn't counted. There: One N lies on a 4-fold site of C, with 4 Si at 1.82 to 1.93 Å. One C lies 0.66 Å from a 4-fold site of C, with 1 C at 1.26 Å and 2 Si at 1.88 Å. Those two atoms are 3.87 Å apart. Of the host's other atoms, these have drawn apart: Si–C from 1.88 to 2.61 Å and Si–C from 1.88 to 2.61 Å."]}, "run_times": ["search of many r²SCAN relaxations, four at a time, in the small cell, 11 runs (96 to 97 atoms): 589 to 1,687 s each on 16 vCPUs (AMD EPYC, Intel Xeon).", "r²SCAN relaxation, in the main cell, 55 runs: 28 to 149 s each on 8 vCPUs (AMD EPYC, Intel Xeon).", "HSE06 band edges, in the primitive cell (8 atoms): 8 s on 32 vCPUs (AMD EPYC).", "r²SCAN band edges, in the primitive cell, 2 runs (8 atoms): 6 to 10 s each on 32 vCPUs (AMD EPYC).", "HSE06 relaxation, in the main cell, 29 runs: 5 to 14 s each on one H100.", "r²SCAN single point, in the main cell on 2×2×2 k-points, 39 runs: 23 to 326 s each on 16 vCPUs (AMD EPYC, Intel Xeon).", "r²SCAN single point, in the main cell, 18 runs: 18 to 54 s each on 8 vCPUs (AMD EPYC).", "r²SCAN relaxation, in the large cell: 31 s on 32 vCPUs (AMD EPYC).", "r²SCAN relaxation, in the large cell, 3 runs: 4 to 7 s each on one H100."]}